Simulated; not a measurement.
{"formula": "PuB12", "space_group": "Fm-3m", "property": "magnetic ground state among collinear orders", "method": {"name": "r²SCAN", "program": "dft", "known_error": "On compounds of Ce, Yb and the actinides in our tests, it told rightly whether a magnet has a net moment or is an antiferromagnet in 29 of 41, and gave moments to 30 of 43 that have no magnetic order."}, "notes": ["The moments are spins alone, and a site's is that within a sphere whose radius is about 0.4 of its atom's shortest bond.", "The values with spin–orbit coupling rest on a further run, with no atom moved and the spins started along c. All the others leave it out.", "A partly filled 5f shell has several states in r²SCAN, and a calculation can end in one that is up to 0.1 eV per atom above the lowest, with another gap and another ranking of the magnetic orders.", "The moments on plutonium are the spins alone, without the orbital moment, which opposes the spin and is usually as large or larger. The real moments on plutonium, and their order, may be quite different, or they may vanish. With five 5f electrons plutonium's real moment is about 1 μB at most, and with six it is zero, so a larger spin here doesn't mean a larger real moment.", "The fillings of the 5f orbitals in these states weren't compared, so some of the difference between them may not be a coupling of the spins."], "caution": "Some of these results are doubtful; see the notes after them.", "structure": {"cell": {"a": 7.476}, "sites": [["Pu", "4a", 0, 0, 0], ["B", "48i", 0.5, 0.1691, 0.1691]], "relaxed_in": "r²SCAN", "starting_structure": "a calculated one from the Materials Project"}, "values": {"magnetic_order": "antiferromagnetic", "kind_of_order_is_decided_in_this_method": true, "net_moment_μB_per_formula_unit": 0.0, "site_moments_μB": {"Pu": [4.32, -4.32]}, "with_spin_orbit": {"sizes_of_spin_moments_μB": {"Pu": 4.07}}, "without_it_on_the_same_k_points": {"sizes_of_spin_moments_μB": {"Pu": 4.32}}, "list_of_orders": [{"order": "the ground state's order (spins opposed in 1/4 of the Pu–Pu pairs at 5.28 Å and half at 7.47 Å)", "energy_meV_per_magnetic_atom": -25}, {"order": "parallel spins", "energy_meV_per_magnetic_atom": 0}, {"order": "spins opposed in half of the Pu–Pu pairs at 5.28 Å and all at 7.47 Å", "energy_meV_per_magnetic_atom": 101}, {"order": "spins opposed in 2/3 of the Pu–Pu pairs at 5.28 Å and 1/3 at 7.47 Å", "energy_meV_per_magnetic_atom": 126}]}, "ground_state": {"method": "r²SCAN", "program": "dft", "energy_above_hull_meV_per_atom": 0}, "notes_on_the_results": {"notes": ["By their coarse meshes of k-points, the list's energies can be several meV off.", "Spins are opposed in 1/4 of the Pu–Pu pairs at 5.29 Å and in half at 7.48 Å. The spins form (111) layers 4.3 Å apart, two up and two down.", "This is the lowest state found from five collinear starts. The list's distances and energies, per Pu, are from rougher runs with fewer k-points, on the structure relaxed from parallel spins. With the two compared states relaxed and with the full k-points, this state lies 28 meV per Pu below parallel spins. The list leaves out further states, from +142 up.", "In r²SCAN, a gap as narrow as this crystal's is often half the real one, or less."]}}